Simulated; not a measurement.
{"formula": "Y6SnSi2Te3", "space_group": "C2/m", "property": "Mössbauer parameters", "of": {"nucleus": "119Sn"}, "method": {"name": "r²SCAN+rVV10", "program": "dft", "known_error": "In our tests its isomer shifts missed 27 measured ones by 0.12 mm/s on average, and its splittings were typically a quarter off, and too large for tin(II)."}, "notes": ["The parameters are for atoms at rest. Velocities are for the γ ray of 23.87 keV. The splitting has the sign of eQVzz, for the excited level's tabulated quadrupole moment Q of −132 mb (Stone, IAEA, INDC(NDS)-0833, 2021).", "The isomer shift is against CaSnO₃ or SnO₂, from the density at the nucleus by a straight line that is fitted to the measured shifts of 27 sites. How well it ranks similar crystals hasn't been tested.", "Spin–orbit coupling is left out, which can move the gradients at and beside Sn and Te. In our tests it moved some heavy elements' by next to nothing, and Bi's in Bi₂Se₃ by over half."], "structure": {"cell": {"a": 18.833, "b": 4.255, "c": 8.687, "beta": 104.2}, "sites": [["Y", "4i", 0.166, 0, 0.1073], ["Y", "4i", 0.1746, 0, 0.5664], ["Y", "4i", 0.4907, 0, 0.7515], ["Sn", "2a", 0, 0, 0], ["Si", "4i", 0.3323, 0, 0.6642], ["Te", "2c", 0, 0, 0.5], ["Te", "4i", 0.3353, 0, 0.1674]], "relaxed_in": "r²SCAN+rVV10", "starting_structure": "a calculated one from the Alexandria database"}, "values": {"sites": {"Sn": {"isomer_shift_mm_per_s": 1.93, "quadrupole_splitting_mm_per_s": -0.32, "Vzz_1e21_V_per_m2": 3.8, "asymmetry": 0.34, "Vzz_axis": "along b"}}}, "ground_state": {"method": "r²SCAN+rVV10", "program": "dft", "energy_above_hull_meV_per_atom": 25, "magnetic_order": "none"}, "notes_on_the_results": {"notes": ["At Sn, a coarser mesh of k-points changes the quadrupole splitting by 0.02 mm/s.", "By Löwdin's projections, Sn's valence shell holds 1.38 s and 3.36 p electrons, of which the p orbital along the axis of Vzz holds 1.08 electrons, and the two across it 1.14 each on average. These counts move charge from anions to cations, so they compare only between sites with like neighbours, and to about 0.03 electron. In our tests an imbalance of under 0.2 electron followed the gradient poorly. In a few test crystals an s electron was worth about +3.6 mm/s of shift, and a p electron −0.4."]}, "run_times": {"this_property": ["r²SCAN+rVV10 single point with electric field gradients, 2 runs (12 atoms): 17 s (288 k-points) and 26 s (600 k-points) on 16 vCPUs (AMD EPYC).", "r²SCAN+rVV10 single point (12 atoms, 288 k-points): 27 s on 16 vCPUs (AMD EPYC).", "Together these used 19 vCPU-minutes."]}}